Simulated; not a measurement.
{"formula": "ZnF2", "space_group": "Pa-3", "property": "elastic stiffness", "method": {"name": "r²SCAN, from the stresses under strains of about 1% with the atoms relaxed, at 0 K", "program": "dft", "known_error": "In our tests of r²SCAN on semiconductors and insulators without moments, the bulk modulus was typically 6% from the measured one (167 crystals), and the shear modulus 4%, mostly too high (57)."}, "notes": ["The constants are the independent ones, in Voigt's notation.", "The first three moduli are a polycrystal's, as Hill's means of Reuss's and Voigt's bounds, and they give the sound speeds and the Debye temperature. The hydrostatic bulk modulus is a single crystal's, in the limit of zero pressure. The minimum conductivity is Cahill's estimate of what vibrations alone would carry in the same solid fully disordered, at high temperature, and isn't the crystal's.", "An elastically stable crystal can still have unstable vibrations.", "The remaining notes are on the crystal's structure and ground state.", "The gap of a halide in r²SCAN is typically 25 to 35% too narrow, by our tests."], "caution": "The crystal's structure or ground state is in some doubt; see the notes after the results.", "values": {"bulk_modulus_GPa": 132, "shear_modulus_GPa": 48.8, "young_modulus_GPa": 130, "poisson_ratio": 0.34, "elastically_stable": true, "elastic_constants_GPa": {"C11": 192, "C12": 102, "C44": 51.3}, "density_g_per_cm3": 5.44, "hydrostatic_bulk_modulus_GPa": 132, "bulk_modulus_bounds_GPa": [132, 132], "shear_modulus_bounds_GPa": [48.7, 48.9], "universal_anisotropy_index": 0.02, "bulk_over_shear_modulus": 2.7, "young_moduli_along_x_y_z_GPa": [122, 122, 122], "linear_compressibilities_along_x_y_z_per_TPa": [2.53, 2.53, 2.53], "longitudinal_sound_speed_km_per_s": 6.02, "transverse_sound_speed_km_per_s": 3.0, "mean_sound_speed_km_per_s": 3.36, "debye_temperature_K": 457, "minimum_lattice_thermal_conductivity_W_per_m_K": 1.4}, "measured": ["Measured on ZnF2 (rutile, P42/mnm): Debye temperature 294 K (from Moessbauer effect, Zn-67 Moessbauer).", "Measured on ZnF2 (P42/mnm): Debye temperature 280 K (effective value from Lamb-Mössbauer factor, 67Zn Mössbauer recoil-free fraction).", "Measured on ZnF2 (rutile, P42/mnm): Poisson's ratio 0.334 (296 K, Hill average from single-crystal elastic constants, ultrasonic pulse).", "Measured on ZnF2 (rutile, P42/mnm): Poisson's ratio 0.341 (298 K, Hill average of single-crystal constants, ultrasonic pulse).", "Measured on ZnF2 (rutile, P42/mnm): bulk modulus 105.15 GPa (296 K, adiabatic, Hill average from single-crystal elastic constants, ultrasonic pulse).", "Measured on ZnF2 (P42/mnm): bulk modulus 105.2 GPa (adiabatic).", "Measured on ZnF2 (tetragonal, P42/mnm): density 4.84 g/cm³.", "Measured on ZnF2 (tetragonal, P42/mnm): density 4.9 g/cm³.", "Measured on ZnF2 (rutile, P42/mnm): density 4.96 g/cm³ (X-ray).", "Measured on ZnF2 (rutile, P42/mnm): longitudinal speed of sound 5.737 km/s (298 K, Hill average of single-crystal constants, ultrasonic pulse).", "Measured on ZnF2 (rutile, P42/mnm): shear modulus 39.37 GPa (296 K, Hill average from single-crystal elastic constants, ultrasonic pulse).", "Measured on ZnF2 (P42/mnm): shear modulus 39.4 GPa.", "Measured on ZnF2 (rutile, P42/mnm): shear modulus 39.33 GPa (298 K, Hill average of single-crystal constants, ultrasonic pulse).", "Measured on ZnF2 (rutile, P42/mnm): transverse speed of sound 2.818 km/s (298 K, Hill average of single-crystal constants, ultrasonic pulse).", "Measured on ZnF2 (rutile, P42/mnm): transverse speed of sound 2.82 km/s (296 K, isotropic Hill average from single-crystal elastic constants, ultrasonic pulse)."], "structure": {"cell": {"a": 5.016}, "sites": [["Zn", "4a", 0, 0, 0], ["F", "8c", 0.3419, 0.3419, 0.3419]], "relaxed_in": "r²SCAN", "starting_structure": "a calculated one from the Alexandria database"}, "ground_state": {"method": "r²SCAN", "program": "dft", "energy_above_hull_meV_per_atom": 33, "magnetic_order": "none"}, "notes_on_the_results": {"notes": ["The remaining notes are on the crystal's structure and ground state.", "The crystal lies 33 meV per atom above another structure of this formula, a measured one (COD 2103615) in space group P4_2/mnm."]}, "run_times": {"this_property": ["r²SCAN relaxation in a fixed cell for the elastic constants, 2 runs (12 atoms, 128 k-points): 7 s (3 steps) and 9 s (4 steps) on 16 vCPUs (Intel Xeon)."]}}